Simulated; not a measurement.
{"material": "amorphous Si₀.₉Hf₀.₁O₂ on monolayer MoTe₂", "family": "amorphous insulators on monolayer channels", "design": {"channel": "MoTe2", "host": "Si", "guest": "Hf", "share": 0.1, "nitrogen": 0}, "what": "band alignment of amorphous Si₀.₉Hf₀.₁O₂ and monolayer MoTe₂, as the mean of 16 stacks", "method": "A stack is periodic, with one perfect trigonal prismatic sheet of 12 formula units between the two faces of a film of the insulator. The film was melted and quenched alone by the learned potential PET-MAD, with every mass set to 25 u, and four hydrogens on each face, which extra anions balance (two H₂O in an oxide). Restraints kept it within 21 Å, the anions apart, and each hydrogen on an anion near its face. That potential, with D3's dispersion, laid the sheet on the film and set the stack's height. Then r²SCAN+rVV10 relaxed its atoms for up to about eight steps at Γ, and r²SCAN at one other k-point lined up the sheet and the film's middle by the potentials at their atoms. The insulator's edges are medians over 6 cells of the glass alone, which PET-MAD quenched and r²SCAN relaxed. They are from PBE0 with 1/ε∞ of exact exchange, in one snapshot of PET-MAD's zero-point and 300 K vibrations. The sheet is cut from the 2H crystal, as r²SCAN+rVV10 relaxes that. Its edges are the free sheet's in HSE06, each moved as spin–orbit coupling moves r²SCAN's. The code is our DFT code, but for the crystal, the spin–orbit shifts and the glass's ε∞, which are VASP's. The optical permittivity is from r²SCAN in VASP.", "check_against_measurements": {"summary": "This method failed its check, against 20 barriers for holes by photoemission on MoS₂ and WS₂ of one or more layers. A change of insulator was 1.31 eV off (root mean square), where 0.5 was allowed and predicting no change gives 1.28. The values were 1.0 eV off, and the worst, one each of TiO₂ and ZnO, 2.5 eV. Three changes of channel on silica were 0.95 eV off, against 0.57. Six conduction edges by internal photoemission were from 0.4 eV too low to 1.4 eV too high. These figures are from before hydrogen was tethered to the anions in the melt. The channel's gap, which the barrier for electrons subtracts, is unchecked, as are the density, the permittivity and the bonds.", "properties": {}}, "caveats": ["The barriers rest on the dipoles of the film's faces, which the potential and the assumed amount of hydrogen set, and the standard errors leave that out. The potential feels no long-range field, and nothing keeps a film unpolarised. So a stack's barriers are for the film's middle, between faces whose own can differ by 2 eV. An insulator that is grown on a sheet may meet it quite differently, and its screening of the sheet's gap isn't included.", "A stack has a gap if r²SCAN gives it over 0.3 eV at its one k-point. The others are averaged in, and the mean is unsound if they are the majority.", "By our own rule, a cell is partly crystallised if its cations' strongest Bragg peak is over half a perfect crystal's. Glassy ones have 0.15 to 0.4 of it, and some lie between.", "The hybrid's gaps of these glasses can miss those of real films by about 2 eV either way. Silica's is 9.9 eV against a measured 8.9 (Afanas'ev and Stesmans, 2000).", "The quick quench leaves defects in some films, such as molecules of water, or silicon with under four anions."], "against_photoemission": "This very pair wasn't compared. In the check's SiO₂ on multilayer MoTe₂, the insulator's conduction edge over the channel's valence edge is 0.28 eV below one group's measured value. This design may miss by another amount.", "percent_of_stacks_with_a_gap": 100.0, "channel_gap_ev": 1.373, "values": {"electron_barrier_ev": 2.294, "hole_barrier_ev": 5.465, "insulator_gap_ev": 9.132, "density_g_cm3": 2.778, "optical_permittivity": 2.253}, "standard_errors_of_sampling": {"electron_barrier_ev": 0.123, "hole_barrier_ev": 0.202, "insulator_gap_ev": 0.124, "density_g_cm3": 0.078, "optical_permittivity": 0.043}, "standard_deviation_between_stacks_ev": 0.407, "with_the_glass_edges_from": {"r2scan": {"electron_barrier_ev": 1.37, "hole_barrier_ev": 3.185}, "hse06": {"electron_barrier_ev": 1.671, "hole_barrier_ev": 4.029}, "dielectric_dependent_pbe0_at_rest": {"electron_barrier_ev": 2.677, "hole_barrier_ev": 5.695}}, "partly_crystallised_but_counted_with_the_rest": {"stacks": "0 of 16", "cells_of_the_glass": "0 of 6"}, "estimate_for_four_sheets": {"how": "No such stack was calculated. Four free sheets' edges are placed by the potentials at their outermost sheet's atoms, in the monolayer's line-up. They are from a 6×6 k-mesh, which can widen the gap by about 0.1 eV.", "electron_barrier_ev": 2.314, "hole_barrier_ev": 5.458, "channel_gap_ev": 1.36}, "definitions": "The barrier for holes is the channel's valence edge less the insulator's, and that for electrons is the insulator's conduction edge less the channel's. By our own rule, the glass's valence edge passes over one filled level for every 20 anions, which in oxides usually puts it 0.2 to 0.7 eV under the highest, and with nitrogen can put it further. Its conduction edge passes over up to as many empty levels that are spread over fewer than ten atoms.", "run_times": ["r²SCAN and HSE06 on the channel in our DFT code, 2 runs (3 to 12 atoms): 17 to 235 s each on 16 vCPUs (AMD EPYC, Intel Xeon).", "melt, quench and vibrations of the glass with PET-MAD, 6 runs (114 atoms): 2,569 to 2,647 s each on 4 vCPUs (AMD EPYC).", "r²SCAN relaxation of the glass in our DFT code, 6 runs (114 atoms): 123 to 323 s each on 16 vCPUs (AMD EPYC, Intel Xeon).", "levels of the glass in our DFT code, once with HSE06 and twice with dielectric-dependent PBE0, 6 runs (114 atoms): 223 to 369 s each on 16 vCPUs (AMD EPYC, Intel Xeon).", "melt and quench of the film with PET-MAD, 16 runs (168 atoms): 1,228 to 3,355 s each on 4 vCPUs (AMD EPYC, Intel Xeon).", "relaxation of the sheet on the film with PET-MAD and D3, 16 runs (204 atoms): 530 to 1,029 s each on 4 vCPUs (AMD EPYC, Intel Xeon).", "r²SCAN+rVV10 relaxation of the stack in our DFT code, 16 runs (204 atoms): 97 to 325 s each on 16 vCPUs (AMD EPYC, Intel Xeon)."]}